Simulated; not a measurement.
{"series": "A molecule breaks one of a surface atom's bonds (the etchant: HF; the surface: α-cristobalite SiO₂(101) with 4.9 single silanols per nm²; the site: 1; the bond: to Br; the atom's end groups: Br; the atom's bonds to the solid: 3)", "what_changes": "the proton's relay", "about": "These values are gathered from the members' own records, and the series may have further members that aren't given here. A pair of members is compared in the methods that have both. The methods disagree on it if two put it in opposite orders, each by more than any stated margin, and it's otherwise too close to tell if one is within that margin. Signs are counted likewise. A percentage is null where the mean size is within the margin. Agreement between methods doesn't show that they're right.", "quantities": [{"quantity": "the adsorption energy, in eV"}, {"quantity": "the reaction energy, in eV", "methods_and_checks": ["Plane-wave PAW DFT on slabs in VASP 6.6.1, with no zero-point terms. A learned potential proposed the structures, r²SCAN+rVV10 converged them, and any other method is a single point on those. Where 17 saddles from the same search were set against experiments, mostly for small molecules on silicon and metals, r²SCAN+rVV10's energy from the gas was off by 0.38 eV on average (70% of their mean size), and too low in 16. Against seven measured activation energies of eliminations from silanes, halodisilanes and germanes in the gas, r²SCAN+rVV10 with zero-point terms was off by 0.18 eV on average (8%), and missed our mark on the changes between like reactions (0.28 eV off, or about 100% of their mean size). On those molecules ωB97M-V (7%) and CCSD(T) (5%) met our marks. The highest step of one atom's removal didn't predict the measured activation energies of eight whole etches of Si and SiO₂, and missed our mark. Three of those, all by halogens or their atoms, had a stage for which no path to a stable product was found, and the other five were off by 0.8 eV on average (about 80%). These checks, and any counts of repeated searches, are from calculations in our DFT code, another code. The quickest 26 of 28 steps that were searched afresh in both codes had the same sort of outcome, though in one a search found only a part of the path. Their r²SCAN+rVV10 barriers and other energies differed by a mean 0.018 eV (under 2%), and by at most 0.05 eV but for two reaction energies (0.13 and 0.28 eV), whose searches probably found different products. The other 2 weren't compared. RPBE has no dispersion term, so can put a state that dispersion binds, as it does a large adsorbed molecule, far too high. The methods' agreement is therefore also counted without it. A value “on a cluster” is a hybrid's on the slab, corrected to the named method on a cluster that is cut from it, and so isn't independent of that hybrid's. A relay comes back unchanged, so it can't change this energy. Any differences here only show which forms of the surface and the product each case's search found."], "members": [{"member": "H₂O", "note": "Its own record lists a doubt.", "r²SCAN+rVV10": -0.59, "CCSD(T) on a cluster": -0.56, "HSE06-D3(BJ)": -0.43, "rev-vdW-DF2": -0.51, "RPBE": -0.65, "ωB97M-V on a cluster": -0.52}, {"member": "none", "r²SCAN+rVV10": -0.59, "CCSD(T) on a cluster": -0.56, "HSE06-D3(BJ)": -0.43, "rev-vdW-DF2": -0.51, "RPBE": -0.65, "ωB97M-V on a cluster": -0.52}], "agreement": {"margin": 0.03, "all methods but CCSD(T) on a cluster and RPBE and ωB97M-V on a cluster": {"on_each_member's_sign": {"agree": 2, "disagree": 0}, "on_each_pair's_order": {"agree": 0, "disagree": 0, "too_close_to_tell": 1}}, "all methods": {"on_each_member's_sign": {"agree": 2, "disagree": 0}, "on_each_pair's_order": {"agree": 0, "disagree": 0, "too_close_to_tell": 1}}, "HSE06-D3(BJ) against r²SCAN+rVV10": {"on_each_member's_sign": {"agree": 2, "disagree": 0}, "on_each_pair's_order": {"agree": 0, "disagree": 0, "too_close_to_tell": 1}, "mean_difference": 0.16, "mean_absolute_difference_as_percent_of_the_mean_size": 27.1, "mean_absolute_difference_in_changes_between_members_as_percent_of_their_mean_size": null}, "rev-vdW-DF2 against r²SCAN+rVV10": {"on_each_member's_sign": {"agree": 2, "disagree": 0}, "on_each_pair's_order": {"agree": 0, "disagree": 0, "too_close_to_tell": 1}, "mean_difference": 0.08, "mean_absolute_difference_as_percent_of_the_mean_size": 13.6, "mean_absolute_difference_in_changes_between_members_as_percent_of_their_mean_size": null}, "CCSD(T) on a cluster against r²SCAN+rVV10": {"on_each_member's_sign": {"agree": 2, "disagree": 0}, "on_each_pair's_order": {"agree": 0, "disagree": 0, "too_close_to_tell": 1}, "mean_difference": 0.03, "mean_absolute_difference_as_percent_of_the_mean_size": 5.1, "mean_absolute_difference_in_changes_between_members_as_percent_of_their_mean_size": null}, "RPBE against r²SCAN+rVV10": {"on_each_member's_sign": {"agree": 2, "disagree": 0}, "on_each_pair's_order": {"agree": 0, "disagree": 0, "too_close_to_tell": 1}, "mean_difference": -0.06, "mean_absolute_difference_as_percent_of_the_mean_size": 10.2, "mean_absolute_difference_in_changes_between_members_as_percent_of_their_mean_size": null}, "ωB97M-V on a cluster against r²SCAN+rVV10": {"on_each_member's_sign": {"agree": 2, "disagree": 0}, "on_each_pair's_order": {"agree": 0, "disagree": 0, "too_close_to_tell": 1}, "mean_difference": 0.07, "mean_absolute_difference_as_percent_of_the_mean_size": 11.9, "mean_absolute_difference_in_changes_between_members_as_percent_of_their_mean_size": null}}}]}